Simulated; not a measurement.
{"formula": "RbB3O5", "space_group": "P2_12_12_1", "property": "electric field gradients and quadrupole couplings", "method": {"name": "r²SCAN", "program": "dft", "known_error": "In our tests on 74 crystals, 83 quadrupole couplings of various elements lay typically 10% from the measured ones, and within 25% four times in five, though small ones can be far off."}, "notes": ["The gradients are for atoms at rest. Vzz is the tensor's principal value of largest size. A coupling is the size of eQVzz/h, for the isotope's tabulated quadrupole moment Q (Stone, IAEA, INDC(NDS)-0833, 2021). A site's number counts its element's sites in the structure's order.", "The remaining notes are on the crystal's structure and ground state.", "The gap in r²SCAN is typically 20 to 30% too narrow, by our tests."], "caution": "Some of these results are doubtful; see the notes after them.", "values": {"sites": {"Rb": {"Vzz_1e21_V_per_m2": 5.08, "asymmetry": 0.49, "isotope": "87Rb", "quadrupole_coupling_size_MHz": 16.4, "highest_NQR_line_MHz": 8.51}, "B1": {"Vzz_1e21_V_per_m2": 2.85, "asymmetry": 0.2, "Vzz_axis": "at 86° to its shortest bond (to O)", "isotope": "11B", "quadrupole_coupling_size_MHz": 2.8, "highest_NQR_line_MHz": 1.41}, "B2": {"Vzz_1e21_V_per_m2": -0.21, "asymmetry": 0.68, "Vzz_axis": "at 53° to its shortest bond (to O)", "isotope": "11B", "quadrupole_coupling_size_MHz": 0.21, "highest_NQR_line_MHz": 0.113}, "B3": {"Vzz_1e21_V_per_m2": 2.59, "asymmetry": 0.19, "Vzz_axis": "at 86° to its shortest bond (to O)", "isotope": "11B", "quadrupole_coupling_size_MHz": 2.54, "highest_NQR_line_MHz": 1.28}, "O1": {"Vzz_1e21_V_per_m2": 9.83, "asymmetry": 0.98, "isotope": "17O", "quadrupole_coupling_size_MHz": 6.08, "highest_NQR_line_MHz": 1.61}, "O2": {"Vzz_1e21_V_per_m2": 7.89, "asymmetry": 0.33, "isotope": "17O", "quadrupole_coupling_size_MHz": 4.89, "highest_NQR_line_MHz": 1.44}, "O3": {"Vzz_1e21_V_per_m2": 7.51, "asymmetry": 0.5, "isotope": "17O", "quadrupole_coupling_size_MHz": 4.65, "highest_NQR_line_MHz": 1.33}, "O4": {"Vzz_1e21_V_per_m2": 8.26, "asymmetry": 0.31, "isotope": "17O", "quadrupole_coupling_size_MHz": 5.11, "highest_NQR_line_MHz": 1.51}, "O5": {"Vzz_1e21_V_per_m2": 9.32, "asymmetry": 0.55, "isotope": "17O", "quadrupole_coupling_size_MHz": 5.77, "highest_NQR_line_MHz": 1.64}}}, "structure": {"cell": {"a": 6.226, "b": 8.461, "c": 8.735}, "sites": [["Rb", "4a", 0.134, 0.1566, 0.3964], ["B", "4a", 0.128, 0.21, 0.7974], ["B", "4a", 0.1315, 0.4996, 0.7563], ["B", "4a", 0.2149, 0.3805, 0.0087], ["O", "4a", 0.0909, 0.061, 0.7435], ["O", "4a", 0.1292, 0.3357, 0.6997], ["O", "4a", 0.1736, 0.2298, 0.9515], ["O", "4a", 0.2175, 0.5072, 0.9131], ["O", "4a", 0.2359, 0.3946, 0.1628]], "relaxed_in": "r²SCAN", "starting_structure": "a measured one from the Crystallography Open Database"}, "ground_state": {"method": "r²SCAN", "program": "dft", "energy_above_hull_meV_per_atom": 1, "magnetic_order": "none"}, "notes_on_the_results": {"notes": ["By Löwdin's projections, B1's p orbital along the axis of Vzz holds 0.50 electrons, and the two across it 0.62 each on average; B2's p orbital along the axis of Vzz holds 0.57 electrons, and the two across it 0.58 each on average; B3's p orbital along the axis of Vzz holds 0.52 electrons, and the two across it 0.62 each on average. These counts move charge from anions to cations, so they compare only between sites with like neighbours, and to about 0.03 electron. In our tests an imbalance of under 0.2 electron followed the gradient poorly.", "Where the asymmetry is near 1, Vzz's sign and axis say little."]}, "run_times": {"this_property": ["r²SCAN single point with electric field gradients (36 atoms, 90 k-points): 13 s on 16 vCPUs (AMD EPYC).", "r²SCAN single point (36 atoms, 90 k-points): 24 s on 16 vCPUs (AMD EPYC).", "Together these used 9.9 vCPU-minutes."]}}